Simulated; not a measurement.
{"formula": "Cs4OsH6", "space_group": "Im-3m", "property": "orbital make-up of the electronic states", "method": {"name": "r²SCAN+rVV10, with Löwdin's projections of the states", "program": "our DFT code", "known_error": "In our tests on 61 crystals, our DFT code and VASP agreed within 0.05 eV on a centre and 1 point on a share nine times in ten, but another choice of orbitals often changes a share by 10 to 60% of itself, and typically moves a centre by 0.1 eV, or by 0.3 for an early metal's d and 0.7 for a metal's p."}, "notes": ["Our DFT code projects the states on free atoms' orbitals, made orthogonal by Löwdin's method, and our own script averages over energy, so counts and shares are approximate.", "A shell's centre is the mean energy of the middle 80% of its filled states, over all its element's atoms, and its marks are the means around their 10% and 90% points. Its count includes its share of the bonds, so a formally empty shell has one too.", "Energies are from the Fermi level, and states are counted down to −12 eV, or −17 for Cs 5p. A shell may have gaps between its marks, so its centre is a mean and needn't be a level. Weight in a distant band can pull a mark far out, and the centre too.", "Densities of states are of both spins, and are converged to about 5%, except beside narrow peaks and in dips. Those at the Fermi level are averaged over about 0.1 eV, so beside a steep edge they take in its tail.", "The empty d shell of Cs isn't projected on, though those of Ca, Sr and Ba are. So the other atoms' figures take in part of that weight, and can read up to about a fifth higher than they would beside one of those three.", "The rest of the states lies in shells that aren't named, such as most elements' outer s, or in no orbital, as between the atoms. Most metals' empty p shells aren't projected on, so their neighbours' counts and shares take in part of that weight.", "These states are calculated without spin–orbit coupling, which would split Cs 5p and Os 5d.", "The remaining notes are on the crystal's structure and ground state.", "r²SCAN+rVV10 can give a metal moments that are too large, or that the real one lacks, and can choose the wrong order."], "caution": "The crystal's structure or ground state is in some doubt; see the notes after the results.", "structure": {"cell": {"a": 8.511}, "sites": [["Cs", "8c", 0.25, 0.25, 0.25], ["Os", "2a", 0, 0, 0], ["H", "12e", 0.2057, 0, 0]], "relaxed_in": "r²SCAN+rVV10", "starting_structure": "a calculated one, made by putting other elements into a structure from the Materials Project or the Crystallography Open Database and relaxing it with the learned potential PET-OMat"}, "values": {"filled_shells": {"Cs 5p": {"electrons_per_atom": 6.0, "centre_eV": -10.32, "lower_mark_eV": -10.7, "upper_mark_eV": -9.8}, "Os 5d": {"electrons_per_atom": 7.3, "centre_eV": -1.55, "lower_mark_eV": -4.6, "upper_mark_eV": -0.3}, "H 1s": {"electrons_per_atom": 1.4, "centre_eV": -3.49, "lower_mark_eV": -6.2, "upper_mark_eV": -2.4}}, "states_at_the_fermi_level_per_eV_per_atom": 0.35, "mean_states_per_eV_per_atom_in_ranges_from_the_fermi_level": {"−1.5 to 0 eV": 0.36, "−0.3 to 0 eV": 0.32, "0 to 0.3 eV": 0.26, "0 to 1.5 eV": 0.36}, "shares_at_the_fermi_level_percent": {"Os 5d": 67, "H 1s": 2, "the rest": 30}, "states_at_the_fermi_level_per_eV_per_atom_of_its_element": {"Os 5d": 2.62, "H 1s": 0.016}}, "ground_state": {"method": "r²SCAN+rVV10", "program": "our DFT code", "energy_above_hull_meV_per_atom": 146, "magnetic_order": "ferromagnetic", "kind_of_order_is_decided_in_this_method": false}, "notes_on_the_results": {"notes": ["Within 1.5 eV of the Fermi level the density of states, per eV and atom and averaged over about 0.1 eV, is highest (0.94) at −0.50 eV. It stays above half of that from −0.72 to −0.28 eV. Unaveraged, it is under 0.002, as in a gap or a very light band, from about −2.03 to −1.33 eV.", "The remaining notes are on the crystal's structure and ground state.", "Another structure of this formula, one built by analogy with a form of Li₄OsH₆, in space group R-3c, lies 56 meV per atom below the crystal.", "The magnetic order is undecided, since the lowest states are too close to rank with confidence.", "A distortion to a lower symmetry strains the crystal by up to 1.0% and shifts atoms by up to 0.02 Å, which is averaged out in the structure that is given.", "Spin–orbit coupling takes the ground state's largest spin moment from 0.20 to 0.12 μB."]}, "run_times": {"this_property": ["Our DFT code, r²SCAN+rVV10 single point with density of states, 2 runs (22 atoms, 600-point k-mesh for the density of states, spin-polarised): 92 s (320 k-points) and 2.2 min (75 k-points) on 16 vCPUs."]}}